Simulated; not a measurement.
{"formula": "RbAg2PSeS3", "space_group": "Cm", "property": "Bader charges", "method": {"name": "r²SCAN, with Bader's analysis of the density", "program": "our DFT code", "known_error": "In our tests on over 100 crystals, our DFT code's and VASP's mean charges of an element differed by 0.01 e in the median, and by about 0.3 e at most, in perchlorates, where our DFT code's match a calculation with all the electrons."}, "notes": ["A Bader charge is not an oxidation state: in a salt it's usually smaller, and in an alloy it also counts how the atoms share the space.", "Our own script averages the atoms' charges, and gives any maximum of the density on a bond between two like atoms of a non-metal or metalloid to those atoms.", "The remaining notes are on the crystal's structure and ground state.", "r²SCAN puts Cu's and Ag's filled d levels too high, so such a compound's gap is typically 0.6 to 1.1 eV too narrow, and can close."], "values": {"mean_charges_e": {"Rb": 0.81, "Ag": 0.42, "P": 1.29, "Se": -0.53, "S": -0.81}, "mean_basin_volumes_Å3": {"Rb": 25.2, "Ag": 23.1, "P": 11.6, "Se": 29.7, "S": 26.9}}, "structure": {"cell": {"a": 8.478, "b": 9.489, "c": 6.314, "beta": 130.4}, "sites": [["Rb", "2a", 0, 0, 0], ["Ag", "4b", 0.0136, 0.2546, 0.5354], ["P", "2a", 0.5256, 0, 0.0423], ["Se", "2a", 0.1959, 0, 0.652], ["S", "2a", 0.5432, 0, 0.3828], ["S", "4b", 0.1619, 0.3211, 0.0434]], "relaxed_in": "r²SCAN", "starting_structure": "a calculated one from the Open Quantum Materials Database"}, "ground_state": {"method": "r²SCAN", "program": "our DFT code", "energy_above_hull_meV_per_atom": 6, "magnetic_order": "none"}, "run_times": {"this_property": ["Our DFT code, r²SCAN single point with Bader charges (8 atoms, 192 k-points): 42 s on 4 vCPUs (Intel Xeon)."]}}